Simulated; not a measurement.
{"formula": "La4Y3", "space_group": "Immm", "property": "plasma frequency and Fermi velocity", "method": {"name": "r²SCAN", "program": "The DFT code and BoltzTraP2 26.3.1", "known_error": "In our tests on 28 metals, its plasma frequencies missed the measured ones by 13% in the median and were mostly too high, most of all in the magnets Fe and FeSn, at 1.7 and 2.6 times the measured."}, "notes": ["BoltzTraP2 interpolated the bands from 2521 irreducible k-points. The sums over the Fermi surface are at 300 K, without spin–orbit coupling, averaged over magnetic domains. The plasma frequency is Drude's, unscreened. All electrons are taken to have one mean free path λ, which isn't calculated. Correlations that make electrons heavier are left out.", "These are the figures of the magnetic order that is given, and can change much with that order.", "The remaining notes are on the crystal's structure and ground state.", "r²SCAN can give a metal moments that are too large, or that the real one lacks, and can choose the wrong order."], "caution": "The crystal's structure or ground state is in some doubt; see the notes after the results.", "structure": {"cell": {"a": 3.726, "b": 5.295, "c": 25.927}, "sites": [["La", "4i", 0, 0, 0.2863], ["La", "4i", 0, 0, 0.4284], ["Y", "2a", 0, 0, 0], ["Y", "4i", 0, 0, 0.1428]], "relaxed_in": "r²SCAN", "starting_structure": "a calculated one from the Alexandria database"}, "values": {"plasma_frequency_eV": 2.35, "rms_fermi_velocity_1e5_m_per_s": 2.67, "resistivity_times_mean_free_path_1e-16_ohm_m2": 25.8, "lowest_plasma_frequency_eV": 1.75, "highest_plasma_frequency_eV": 2.94, "resistivity_times_mean_free_path_along_best_axis_1e-16_ohm_m2": 17.8, "resistivity_times_mean_free_path_along_worst_axis_1e-16_ohm_m2": 40.6}, "ground_state": {"method": "r²SCAN", "program": "dft", "energy_above_hull_meV_per_atom": 32, "magnetic_order": "antiferromagnetic"}, "notes_on_the_results": {"notes": ["The plasma frequency is 2.94 eV along a, 2.20 along b and 1.75 along c, with a root mean square of 2.35. On their own k-mesh, these sums have 1.08 states per eV and atom at the Fermi level.", "The resistivity times λ is 17.8 × 10⁻¹⁶ Ω m² along a, 28.5 along b and 40.6 along c, with a harmonic mean of 25.8.", "The remaining notes are on the crystal's structure and ground state.", "In its magnetic order, a distortion strains the crystal by up to 0.9% and shifts atoms by up to 0.03 Å, which is averaged out in the structure that is given."]}, "run_times": {"this_property": ["r²SCAN single point with band energies, 13 runs (14 atoms, 196 k-points, spin-polarised): from 73 s (bands at 48 k-points) to 2.7 min (bands at 630 k-points) on 16 vCPUs (AMD EPYC), summing to 28 min.", "BoltzTraP2, band interpolation and Boltzmann transport, 5 runs (14 atoms, 26 bands): from 5 s (48 irreducible k-points) to 47 s (2,521 irreducible k-points) on 4 vCPUs (AMD EPYC), summing to 77 s.", "Together these used 7.6 vCPU-hours."]}}